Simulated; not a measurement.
{"series": "XPS lines: the dangling bonds of one stack, in a stack of HfO₂/SiO₂ on Si₀.₇₅Ge₀.₂₅(001)", "what_changes": "its site. The atom with the hole differs too, as each member says", "about": "These values are gathered from the members' own records, and the series may have further members that aren't given here. A pair of members is compared in the methods that have both. The methods disagree on it if two put it in opposite orders, each by more than any stated margin, and it's otherwise too close to tell if one is within that margin. Signs are counted likewise. A percentage is null where the mean size is within the margin. Agreement between methods doesn't show that they're right.", "quantities": [{"quantity": "the change that the defect makes in an atom's O 1s binding energy, in eV, with the defect in charge 0", "methods_and_checks": ["XPS binding energies by ΔSCF in VASP 6.6.1, with plane waves to 420 eV and PAW potentials, in the screened hybrid HSE06, the meta-GGA r²SCAN and the GGA PBEsol, each self-consistent. A binding energy is the total energy with one core electron taken from one atom, less the ground state's, with the atoms held. The valence electrons relax about the hole. The hole is spherical and has no spin, and the other core electrons are frozen, so there are no multiplets, spin–orbit splittings, satellites or widths. The structures were relaxed beforehand in our DFT code's HSE06. The runs have the one k-point (¼, ¼, ¼). The electron leaves the cell, and the hole's periodic images are removed by this study's own solution of Komsa and Pasquarello's model, with the layers' calculated optical permittivities. That leaves a lone hole at its nearest interface, with the thick layer on each side going on for ever, and with any layer of under 8.5 Å between them as it is. No layer has free carriers. The defect has the lowest form that a search found near its site, from starts that were built by rule or proposed by learned potentials. It's named as it was built, and its bonds show what it became. Only a few of the added and near atoms have a hole. Most near ones were picked for a bond to an added atom or for the largest change of their potential in our DFT code, so they aren't typical. Each charge has the spin that a search for lower electronic states found in our DFT code, and keeps it with the hole. Of the charges that stayed at the defect, those given are up to three that HSE06 has lowest as the Fermi level crosses the gap of Si₀.₇₅Ge₀.₂₅, with the one at its top, and the neutral one of a bare O vacancy. None under −4 was tried, and those over +4 only for some impurities and added protons. The defect's own images are removed by that model too, with static permittivities, and its cell is lined up with the clean stack at the far atoms. Each binding energy is calculated as a difference from the same line in a gas, and put on an absolute scale by the measured O 1s at 539.9 eV in H₂O (as given in Huang, J. Chem. Theory Comput., 20, 7990, 2024). A shift uses no measured value. The valence edge of Si₀.₇₅Ge₀.₂₅ is its bulk's, at the layer's middle in the clean stack, in each functional's own bands, and a crystal's includes spin–orbit coupling. Its distance from this cell's last filled level is our DFT code's, with r²SCAN's for PBEsol. A measurement from the Fermi level is higher by that level's height over the edge. Against measurements, this study's HSE06 values (r²SCAN's at metals) were off on average by 0.32 eV (28.4%) in 55 shifts of atoms at interfaces or defects (with the right sign in 50 of the 51 of 0.3 eV or more), 0.33 eV (12.1%) in 16 shifts between layers (with the right sign in 16 of the 16 of 0.3 eV or more) and 0.42 eV (42% of a typical shift of 1 eV) in 38 lines counted from another element's or from a metal's Fermi level. Our marks are 25% with nine right signs in ten for each of the first two groups, and 0.5 eV for the third. By those, the first misses. Without GeO₂'s values, whose miss led us to change Ge's PAW file, the first group was 0.29 eV (26.6%) off, and the first misses. 49 more measured values have no calculated one. A measured peak's assignment to a bonding is itself often inferred, and some were measured on another shell, as Ga's and Ge's 3d. Of the shifts in the first two groups, O's 12 were 0.50 eV (32.1%) off. As a test of the frozen core, HSE06's shifts between gas molecules were set against all-electron ΔSCF in PySCF: O 1s was, on average over 15 shifts, 0.02 eV (1%) off. Each value is one atom's, in one small model, and atoms of one bonding differ by a few tenths of an eV in a glass. The core is frozen but for the hole."], "members": [{"member": "a dangling bond on Si, backed by one Ge, one O and one Si (built at H102), 0.6 Å into the Si₀.₇₅Ge₀.₂₅ from interface 1: O97, 1.7 Å from the defect's centre, with bonds to two Si", "HSE06": -0.15, "r²SCAN": -0.15, "PBEsol": -0.15}, {"member": "a dangling bond on Si, backed by two Ge and one O (built at H114), 0.4 Å into the Si₀.₇₅Ge₀.₂₅ from interface 4: O110, 1.6 Å from the defect's centre, with bonds to two Si", "HSE06": -0.11, "r²SCAN": -0.11}, {"member": "a dangling bond on Si, backed by two Ge and one Si (built at H116), 0.6 Å into the Si₀.₇₅Ge₀.₂₅ from interface 4: O115, 3.5 Å from the defect's centre, with bonds to two Si", "HSE06": -0.06, "r²SCAN": -0.06}, {"member": "a dangling bond on Si, backed by two Si and one Ge (built at H104), 0.5 Å into the Si₀.₇₅Ge₀.₂₅ from interface 1: O103, 3.4 Å from the defect's centre, with bonds to two Si", "HSE06": -0.02, "r²SCAN": -0.03}], "agreement": {"margin": 0.1, "all methods": {"on_each_member's_sign": {"agree": 2, "disagree": 0, "too_close_to_tell": 2}, "on_each_pair's_order": {"agree": 1, "disagree": 0, "too_close_to_tell": 5}}, "r²SCAN against HSE06": {"on_each_member's_sign": {"agree": 2, "disagree": 0, "too_close_to_tell": 2}, "on_each_pair's_order": {"agree": 1, "disagree": 0, "too_close_to_tell": 5}, "mean_difference": -0.0025, "mean_absolute_difference_as_percent_of_the_mean_size": null, "mean_absolute_difference_in_changes_between_members_as_percent_of_their_mean_size": null}}}, {"quantity": "the change that the defect makes in an atom's O 1s binding energy, in eV, with the defect in charge −1", "methods_and_checks": ["XPS binding energies by ΔSCF in VASP 6.6.1, with plane waves to 420 eV and PAW potentials, in the screened hybrid HSE06, the meta-GGA r²SCAN and the GGA PBEsol, each self-consistent. A binding energy is the total energy with one core electron taken from one atom, less the ground state's, with the atoms held. The valence electrons relax about the hole. The hole is spherical and has no spin, and the other core electrons are frozen, so there are no multiplets, spin–orbit splittings, satellites or widths. The structures were relaxed beforehand in our DFT code's HSE06. The runs have the one k-point (¼, ¼, ¼). The electron leaves the cell, and the hole's periodic images are removed by this study's own solution of Komsa and Pasquarello's model, with the layers' calculated optical permittivities. That leaves a lone hole at its nearest interface, with the thick layer on each side going on for ever, and with any layer of under 8.5 Å between them as it is. No layer has free carriers. The defect has the lowest form that a search found near its site, from starts that were built by rule or proposed by learned potentials. It's named as it was built, and its bonds show what it became. Only a few of the added and near atoms have a hole. Most near ones were picked for a bond to an added atom or for the largest change of their potential in our DFT code, so they aren't typical. Each charge has the spin that a search for lower electronic states found in our DFT code, and keeps it with the hole. Of the charges that stayed at the defect, those given are up to three that HSE06 has lowest as the Fermi level crosses the gap of Si₀.₇₅Ge₀.₂₅, with the one at its top, and the neutral one of a bare O vacancy. None under −4 was tried, and those over +4 only for some impurities and added protons. The defect's own images are removed by that model too, with static permittivities, and its cell is lined up with the clean stack at the far atoms. Each binding energy is calculated as a difference from the same line in a gas, and put on an absolute scale by the measured O 1s at 539.9 eV in H₂O (as given in Huang, J. Chem. Theory Comput., 20, 7990, 2024). A shift uses no measured value. The valence edge of Si₀.₇₅Ge₀.₂₅ is its bulk's, at the layer's middle in the clean stack, in each functional's own bands, and a crystal's includes spin–orbit coupling. Its distance from this cell's last filled level is our DFT code's, with r²SCAN's for PBEsol. A measurement from the Fermi level is higher by that level's height over the edge. Against measurements, this study's HSE06 values (r²SCAN's at metals) were off on average by 0.32 eV (28.4%) in 55 shifts of atoms at interfaces or defects (with the right sign in 50 of the 51 of 0.3 eV or more), 0.33 eV (12.1%) in 16 shifts between layers (with the right sign in 16 of the 16 of 0.3 eV or more) and 0.42 eV (42% of a typical shift of 1 eV) in 38 lines counted from another element's or from a metal's Fermi level. Our marks are 25% with nine right signs in ten for each of the first two groups, and 0.5 eV for the third. By those, the first misses. Without GeO₂'s values, whose miss led us to change Ge's PAW file, the first group was 0.29 eV (26.6%) off, and the first misses. 49 more measured values have no calculated one. A measured peak's assignment to a bonding is itself often inferred, and some were measured on another shell, as Ga's and Ge's 3d. Of the shifts in the first two groups, O's 12 were 0.50 eV (32.1%) off. As a test of the frozen core, HSE06's shifts between gas molecules were set against all-electron ΔSCF in PySCF: O 1s was, on average over 15 shifts, 0.02 eV (1%) off. Each value is one atom's, in one small model, and atoms of one bonding differ by a few tenths of an eV in a glass. The core is frozen but for the hole."], "members": [{"member": "a dangling bond on Si, backed by two Ge and one O (built at H114), at interface 4: O110, 1.7 Å from the defect's centre, with bonds to two Si", "HSE06": -1.04, "r²SCAN": -0.99, "PBEsol": -0.87}, {"member": "a dangling bond on Si, backed by two Ge and one Si (built at H116), 0.3 Å into the Si₀.₇₅Ge₀.₂₅ from interface 4: O115, 3.4 Å from the defect's centre, with bonds to two Si", "HSE06": -0.51, "r²SCAN": -0.48, "PBEsol": -0.41}, {"member": "a dangling bond on Si, backed by two Si and one Ge (built at H104), 0.1 Å into the Si₀.₇₅Ge₀.₂₅ from interface 1: O103, 3.4 Å from the defect's centre, with bonds to two Si", "HSE06": -0.54, "r²SCAN": -0.51, "PBEsol": -0.43}], "agreement": {"margin": 0.1, "all methods": {"on_each_member's_sign": {"agree": 3, "disagree": 0}, "on_each_pair's_order": {"agree": 2, "disagree": 0, "too_close_to_tell": 1}}, "r²SCAN against HSE06": {"on_each_member's_sign": {"agree": 3, "disagree": 0}, "on_each_pair's_order": {"agree": 2, "disagree": 0, "too_close_to_tell": 1}, "mean_difference": 0.0367, "mean_absolute_difference_as_percent_of_the_mean_size": 5.3, "mean_absolute_difference_in_changes_between_members_as_percent_of_their_mean_size": 3.8}, "PBEsol against HSE06": {"on_each_member's_sign": {"agree": 3, "disagree": 0}, "on_each_pair's_order": {"agree": 2, "disagree": 0, "too_close_to_tell": 1}, "mean_difference": 0.127, "mean_absolute_difference_as_percent_of_the_mean_size": 18.2, "mean_absolute_difference_in_changes_between_members_as_percent_of_their_mean_size": 13.2}}}, {"quantity": "the change that the defect makes in an atom's Si 2p binding energy, in eV, with the defect in charge −1", "methods_and_checks": ["XPS binding energies by ΔSCF in VASP 6.6.1, with plane waves to 420 eV and PAW potentials, in the screened hybrid HSE06, the meta-GGA r²SCAN and the GGA PBEsol, each self-consistent. A binding energy is the total energy with one core electron taken from one atom, less the ground state's, with the atoms held. The valence electrons relax about the hole. The hole is spherical and has no spin, and the other core electrons are frozen, so there are no multiplets, spin–orbit splittings, satellites or widths. The structures were relaxed beforehand in our DFT code's HSE06. The runs have the one k-point (¼, ¼, ¼). The electron leaves the cell, and the hole's periodic images are removed by this study's own solution of Komsa and Pasquarello's model, with the layers' calculated optical permittivities. That leaves a lone hole at its nearest interface, with the thick layer on each side going on for ever, and with any layer of under 8.5 Å between them as it is. No layer has free carriers. The defect has the lowest form that a search found near its site, from starts that were built by rule or proposed by learned potentials. It's named as it was built, and its bonds show what it became. Only a few of the added and near atoms have a hole. Most near ones were picked for a bond to an added atom or for the largest change of their potential in our DFT code, so they aren't typical. Each charge has the spin that a search for lower electronic states found in our DFT code, and keeps it with the hole. Of the charges that stayed at the defect, those given are up to three that HSE06 has lowest as the Fermi level crosses the gap of Si₀.₇₅Ge₀.₂₅, with the one at its top, and the neutral one of a bare O vacancy. None under −4 was tried, and those over +4 only for some impurities and added protons. The defect's own images are removed by that model too, with static permittivities, and its cell is lined up with the clean stack at the far atoms. Each binding energy is calculated as a difference from the same line in a gas, and put on an absolute scale by the measured Si 2p at 107.3 eV in SiH₄ (as given in Ozaki, arXiv:1607.05544, 2016). A shift uses no measured value. The valence edge of Si₀.₇₅Ge₀.₂₅ is its bulk's, at the layer's middle in the clean stack, in each functional's own bands, and a crystal's includes spin–orbit coupling. Its distance from this cell's last filled level is our DFT code's, with r²SCAN's for PBEsol. A measurement from the Fermi level is higher by that level's height over the edge. Against measurements, this study's HSE06 values (r²SCAN's at metals) were off on average by 0.32 eV (28.4%) in 55 shifts of atoms at interfaces or defects (with the right sign in 50 of the 51 of 0.3 eV or more), 0.33 eV (12.1%) in 16 shifts between layers (with the right sign in 16 of the 16 of 0.3 eV or more) and 0.42 eV (42% of a typical shift of 1 eV) in 38 lines counted from another element's or from a metal's Fermi level. Our marks are 25% with nine right signs in ten for each of the first two groups, and 0.5 eV for the third. By those, the first misses. Without GeO₂'s values, whose miss led us to change Ge's PAW file, the first group was 0.29 eV (26.6%) off, and the first misses. 49 more measured values have no calculated one. A measured peak's assignment to a bonding is itself often inferred, and some were measured on another shell, as Ga's and Ge's 3d. Of the shifts in the first two groups, Si's 36 were 0.20 eV (10.8%) off. As a test of the frozen core, HSE06's shifts between gas molecules were set against all-electron ΔSCF in PySCF: Si 2p was, on average over 5 shifts, 0.26 eV (12%) too large. Each value is one atom's, in one small model, and atoms of one bonding differ by a few tenths of an eV in a glass. The core is frozen but for the hole."], "members": [{"member": "a dangling bond on Si, backed by two Ge and one O (built at H114), at interface 4: Si4, 0.0 Å from the defect's centre, with bonds to two Ge and one O", "HSE06": -1.48, "r²SCAN": -1.46, "PBEsol": -1.25}, {"member": "a dangling bond on Si, backed by two Ge and one Si (built at H116), 0.3 Å into the Si₀.₇₅Ge₀.₂₅ from interface 4: Si6, 0.0 Å from the defect's centre, with bonds to two Ge and one Si", "HSE06": -1.36, "r²SCAN": -1.35, "PBEsol": -1.11}, {"member": "a dangling bond on Si, backed by two Si and one Ge (built at H104), 0.1 Å into the Si₀.₇₅Ge₀.₂₅ from interface 1: Si93, 0.0 Å from the defect's centre, with bonds to two Si and one Ge", "HSE06": -1.41, "r²SCAN": -1.38, "PBEsol": -1.16}], "agreement": {"margin": 0.1, "all methods": {"on_each_member's_sign": {"agree": 3, "disagree": 0}, "on_each_pair's_order": {"agree": 1, "disagree": 0, "too_close_to_tell": 2}}, "r²SCAN against HSE06": {"on_each_member's_sign": {"agree": 3, "disagree": 0}, "on_each_pair's_order": {"agree": 1, "disagree": 0, "too_close_to_tell": 2}, "mean_difference": 0.02, "mean_absolute_difference_as_percent_of_the_mean_size": 1.4, "mean_absolute_difference_in_changes_between_members_as_percent_of_their_mean_size": null}, "PBEsol against HSE06": {"on_each_member's_sign": {"agree": 3, "disagree": 0}, "on_each_pair's_order": {"agree": 1, "disagree": 0, "too_close_to_tell": 2}, "mean_difference": 0.243, "mean_absolute_difference_as_percent_of_the_mean_size": 17.2, "mean_absolute_difference_in_changes_between_members_as_percent_of_their_mean_size": null}}}]}